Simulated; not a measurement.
{"material": "amorphous Hf₃₉La₃₁Zr₃₀ oxynitride with 38% N", "family": "amorphous high-κ oxides", "design": {"base": "Zr", "second": "La", "second_percent": 31, "third": "Hf", "third_percent": 39, "fourth": null, "fourth_percent": 0, "nitrogen": 38}, "nominal_atomic_percent": {"Hf": 15.29, "La": 12.15, "N": 23.1, "O": 37.69, "Zr": 11.76}, "method": "One cell of this glass, which learned potentials quenched from the melt and DFT then relaxed. One cell's values scatter about the glass's. Springs kept the hot anions from pairing. So fast a quench leaves more disorder than a real glass has, and the composition may really crystallise or unmix. VASP then calculated the cells in r²SCAN+rVV10 at one k-point, without spin. A cell counts as relaxed if no force is over 0.15 eV/Å. A learned potential proposes how the ions follow a strain or a field, and directions in which it slides are pinned. That can leave one cell's modulus a fifth too high. The moduli are Voigt's averages, an upper bound. Neighbours are counted within 1.32 times the cation's usual distance to its three nearest anions, and their means are over the cations. The mean bond length averages each kind of bond's median. The formation energy is from the elements' crystals and molecules, whose runs had their own cutoff and k-meshes, with no correction. The electrons' responses are plain r²SCAN's. The spectrum is of independent electrons on a finer mesh, with the empty bands raised by HSE06's shift. Tauc's line is fitted where α is 30,000 to 200,000 per cm, and no gap is given where it ends well below the cells' lowest transitions. The index is at 633 nm, from ε∞ in a finite field, with that spectrum's dispersion.", "check_against_measurements": {"summary": "Against measurements on dense films and bulk glasses of oxides and oxynitrides, this method's mean error, and its root-mean-square error in a change, were: density 1% low and 5% (45 cases); Young's modulus 18% low and 21% (29 cases); index 1% high and 3% (34 cases); dielectric constant κ 3% low and 37% (76 cases); Tauc gap 13% low and 23% (31 cases, and 1 with no value). Over amorphous materials of all sorts, they were 1% high and 2% for 50 bond lengths, and 1% high and 13% for 53 coordination numbers. No formation energy or thermal conductivity was compared.", "properties": {"density": {"bar": "met", "least_change_taken_as_resolved": "12%"}, "Young's modulus": {"bar": "missed, with an error in a change of 21% (23% among films), against a bar of 11% and 64% for predicting no change", "least_change_taken_as_resolved": "26%"}, "refractive index": {"bar": "missed, with an error in a change of 4.1% among films, against a bar of 3.5% and 19% for predicting no change", "least_change_taken_as_resolved": "7%"}, "dielectric constant κ": {"bar": "missed, with an error in a change of 37% (45% among films), against a bar of 15% and 90% for predicting no change", "least_change_taken_as_resolved": "57%"}, "Tauc gap": {"bar": "missed, with an error in a change of 23%, against a bar of 9% and 39% for predicting no change", "least_change_taken_as_resolved": "26%"}, "mean bond length": {"bar": "missed, with an error in a change of 2.7% among films, against a bar of 2% and 22% for predicting no change", "least_change_taken_as_resolved": "4%"}, "mean coordination number": {"bar": "missed, with an error in a change of 13% (15% among films), against a bar of 10% and 69% for predicting no change", "least_change_taken_as_resolved": "17%"}}}, "known_limit": "In the comparison with measurements, five of nine films with much La or Zr had a calculated κ of 1.6 to 1.8 times the measured one, though two of LaLuO₃ had a third too little. So a rise in κ that comes from adding either may not be real.", "atoms_in_the_cell": {"Hf": 15, "La": 13, "N": 23, "O": 39, "Zr": 12}, "density_g_per_cm3": 7.354, "youngs_modulus_gpa": 116.334, "mean_coordination": 5.975, "mean_bond_length_angstrom": 2.258, "formation_energy_ev_per_atom": -2.921, "static_dielectric_constant": 28.459, "refractive_index": 2.405, "tauc_gap_ev": 3.313, "bulk_modulus_gpa": 99.664, "shear_modulus_gpa": 44.557, "electronic_dielectric_constant": 5.44, "hse06_gap_between_levels_at_gamma_ev": 3.608, "failures": [], "structure_from_the_learned_potential": {"cubic_cell_side_angstrom": 11.396, "positions_angstrom": {"Hf": [[6.746, 2.565, 8.255], [2.644, 6.253, 6.602], [6.236, 4.379, 4.96], [0.455, 9.63, 0.545], [2.269, 0.523, 10.566], [0.497, 5.563, 9.071], [10.867, 4.53, 4.616], [7.808, 3.341, 2.405], [10.04, 8.984, 3.036], [4.427, 0.205, 7.944], [3.916, 3.39, 7.164], [8.785, 7.832, 9.649], [7.574, 10.856, 7.689], [8.976, 0.353, 1.626], [3.326, 3.458, 10.005]], "La": [[0.7, 2.497, 7.561], [9.883, 11.159, 9.783], [1.054, 3.639, 1.131], [10.423, 8.251, 6.551], [1.81, 8.821, 9.003], [9.587, 3.383, 10.627], [8.55, 1.943, 5.493], [3.663, 9.987, 2.104], [0.793, 0.914, 3.082], [6.696, 9.729, 4.472], [5.809, 7.268, 6.975], [4.979, 8.769, 9.983], [6.384, 5.497, 10.557]], "N": [[5.321, 1.756, 6.718], [2.639, 2.464, 5.713], [8.88, 9.46, 8.263], [3.596, 10.886, 6.295], [3.379, 4.527, 0.319], [1.298, 5.495, 5.079], [5.072, 3.688, 8.975], [10.754, 10.681, 2.025], [0.763, 10.803, 10.028], [10.453, 6.152, 3.367], [6.369, 6.538, 4.668], [2.244, 4.384, 8.264], [0.336, 8.833, 4.393], [3.27, 7.785, 5.208], [4.339, 5.027, 6.023], [0.6, 3.321, 3.452], [5.905, 2.988, 3.526], [8.484, 1.283, 8.089], [8.254, 4.359, 4.153], [8.113, 10.133, 2.68], [10.589, 4.052, 8.499], [7.423, 6.591, 8.447], [11.333, 7.986, 1.69]], "O": [[1.533, 2.412, 10.541], [2.398, 8.91, 0.169], [3.076, 1.618, 8.666], [8.501, 7.501, 2.122], [10.275, 8.922, 10.73], [3.81, 7.442, 8.092], [4.658, 7.037, 11.389], [10.577, 2.867, 5.85], [8.776, 6.214, 11.041], [7.903, 11.098, 5.78], [3.031, 2.45, 2.716], [6.433, 4.305, 1.152], [1.37, 5.719, 1.833], [5.134, 11.223, 3.638], [4.01, 5.051, 3.137], [1.703, 6.79, 10.23], [1.045, 6.989, 7.589], [4.459, 1.859, 0.146], [8.986, 1.716, 3.118], [1.939, 0.031, 1.115], [3.59, 10.615, 9.592], [8.854, 8.406, 4.771], [11.252, 5.095, 11.036], [9.427, 4.227, 1.468], [6.138, 0.698, 9.283], [7.951, 10.783, 0.038], [0.919, 9.713, 7.024], [10.167, 6.729, 8.616], [7.352, 3.838, 6.688], [7.81, 3.944, 9.338], [2.952, 7.671, 2.46], [5.428, 10.265, 0.539], [10.101, 1.33, 0.174], [5.62, 8.447, 2.648], [9.497, 5.946, 5.99], [7.1, 8.24, 10.78], [5.783, 9.827, 7.798], [7.391, 1.775, 0.965], [2.416, 11.044, 3.971]], "Zr": [[4.49, 6.923, 3.723], [2.478, 3.873, 4.234], [8.861, 5.17, 7.799], [2.738, 6.656, 0.539], [10.151, 6.264, 1.165], [4.059, 0.947, 4.957], [4.624, 3.428, 1.796], [2.117, 9.592, 5.444], [1.042, 7.076, 3.441], [7.15, 9.004, 1.286], [6.128, 0.668, 11.303], [8.484, 6.437, 4.11]]}}, "structure_relaxed_by_dft": {"cubic_cell_side_angstrom": 11.378, "positions_angstrom": {"Hf": [[6.717, 2.576, 8.241], [2.632, 6.198, 6.625], [6.151, 4.391, 4.911], [0.47, 9.593, 0.55], [2.278, 0.532, 10.542], [0.473, 5.589, 9.079], [10.819, 4.511, 4.598], [7.78, 3.321, 2.417], [10.045, 8.931, 3.033], [4.423, 0.178, 7.912], [3.873, 3.315, 7.138], [8.75, 7.834, 9.623], [7.577, 10.855, 7.715], [8.976, 0.357, 1.629], [3.285, 3.482, 9.96]], "La": [[0.642, 2.508, 7.574], [9.882, 11.164, 9.809], [1.015, 3.647, 1.146], [10.417, 8.238, 6.556], [1.797, 8.813, 8.966], [9.518, 3.416, 10.656], [8.485, 1.95, 5.475], [3.676, 10.006, 2.082], [0.766, 0.909, 3.119], [6.713, 9.711, 4.468], [5.786, 7.348, 6.965], [4.952, 8.75, 9.985], [6.29, 5.465, 10.522]], "N": [[5.317, 1.729, 6.695], [2.639, 2.431, 5.644], [8.895, 9.448, 8.244], [3.674, 10.804, 6.238], [3.437, 4.533, 0.291], [1.263, 5.442, 5.097], [5.057, 3.666, 8.956], [10.74, 10.628, 2.01], [0.773, 10.773, 10.018], [10.439, 6.176, 3.367], [6.358, 6.577, 4.698], [2.22, 4.393, 8.239], [0.353, 8.833, 4.375], [3.227, 7.727, 5.193], [4.263, 4.96, 5.987], [0.568, 3.281, 3.448], [5.925, 2.928, 3.52], [8.492, 1.283, 8.13], [8.208, 4.369, 4.154], [8.114, 10.12, 2.668], [10.557, 4.055, 8.52], [7.387, 6.596, 8.408], [0.005, 7.903, 1.668]], "O": [[1.529, 2.423, 10.517], [2.432, 8.88, 0.148], [3.064, 1.613, 8.629], [8.477, 7.498, 2.103], [10.245, 8.88, 10.736], [3.784, 7.417, 8.088], [4.65, 7.051, 0.063], [10.528, 2.839, 5.839], [8.69, 6.157, 10.99], [7.892, 11.096, 5.802], [2.997, 2.497, 2.658], [6.443, 4.279, 1.13], [1.636, 5.605, 2.012], [5.163, 11.213, 3.586], [4.157, 5.024, 3.177], [1.723, 6.77, 10.211], [1.014, 6.974, 7.572], [4.459, 1.832, 0.152], [8.969, 1.712, 3.127], [1.922, 0.01, 1.1], [3.567, 10.594, 9.559], [8.85, 8.412, 4.775], [11.239, 5.158, 11.074], [9.438, 4.244, 1.512], [6.126, 0.693, 9.246], [7.957, 10.785, 0.026], [0.92, 9.729, 6.991], [10.123, 6.712, 8.61], [7.298, 3.837, 6.657], [7.776, 3.945, 9.308], [2.959, 7.734, 2.477], [5.436, 10.261, 0.518], [10.14, 1.378, 0.218], [5.63, 8.457, 2.643], [9.482, 5.923, 5.986], [7.081, 8.258, 10.745], [5.789, 9.813, 7.809], [7.435, 1.802, 0.904], [2.446, 11.047, 3.959]], "Zr": [[4.499, 6.935, 3.7], [2.475, 3.883, 4.197], [8.813, 5.155, 7.782], [2.728, 6.682, 0.572], [10.032, 6.267, 1.148], [4.079, 0.927, 4.908], [4.612, 3.412, 1.732], [2.136, 9.568, 5.424], [1.067, 7.045, 3.468], [7.133, 9.006, 1.276], [6.15, 0.674, 11.265], [8.455, 6.428, 4.128]]}}, "run_times": ["melt and quench on the learned potential PET-MAD-S 1.6 (with VASP's single points, to correct its pressure), 6 runs (97 to 102 atoms): 8,054 to 9,071 s each on 4 vCPUs (AMD EPYC).", "r²SCAN+rVV10 relaxation in VASP, 6 runs (97 to 102 atoms): 474 to 3,366 s each on 16 vCPUs (AMD EPYC).", "r²SCAN response to a field in VASP, 4 runs (97 to 102 atoms): 3,848 to 6,515 s each on 16 vCPUs (AMD EPYC).", "r²SCAN+rVV10 force constants in VASP, 4 runs (97 to 102 atoms): 832 to 1,447 s each on 16 vCPUs (AMD EPYC, Intel Xeon).", "r²SCAN+rVV10 elastic constants in VASP, 6 runs (97 to 102 atoms): 1,630 to 5,291 s each on 16 vCPUs (AMD EPYC).", "HSE06 levels in VASP, 4 runs (97 to 102 atoms): 519 to 688 s each on 16 vCPUs (AMD EPYC).", "r²SCAN optical spectrum in VASP, 4 runs (97 to 102 atoms): 978 to 2,301 s each on 16 vCPUs (AMD EPYC)."]}